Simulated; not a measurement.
{"material": "amorphous Ge₁₄Sb₅Te₈₁", "family": "selector and phase-change alloys", "design": {"base": "Te", "second": "Sb", "second_percent": 5, "third": "Ge", "third_percent": 14, "fourth": null, "fourth_percent": 0}, "nominal_atomic_percent": {"Ge": 14.0, "Sb": 5.0, "Te": 81.0}, "method": "One cell of this glass, which learned potentials quenched from the melt and DFT then relaxed. One cell's values scatter about the glass's. The melts were cooled under a load, which was chosen to bring six trial glasses near their measured densities. So fast a quench leaves more disorder than a real glass has, and the composition may really crystallise or unmix. VASP then calculated the cells in r²SCAN+rVV10 at one k-point, without spin. A learned potential proposes how the ions follow a strain or a field, and directions in which it slides are pinned. That can leave one cell's modulus a fifth too high. The moduli are Voigt's averages, an upper bound. Neighbours are counted within 0.4 Å of the sum of their covalent radii but not across four-membered rings, and their means are over the atoms. The mean bond length averages each kind of bond's median. The formation energy is from the elements' crystals and molecules, with no correction. The electrons' responses are plain r²SCAN's. The spectrum is of independent electrons on a finer mesh, with the empty bands raised by HSE06's shift. Tauc's line is fitted where α is 100,000 to 400,000 per cm. The index is at 1550 nm, from that spectrum alone. The index leaves out the defects' absorption, below the Tauc gap or under 0.25 eV in r²SCAN. A nearly gapless cell's index can be a fifth from the others'.", "check_against_measurements": {"summary": "Against measurements on chalcogenide films and glasses, this method's mean error, and its root-mean-square error in a change, were: density 3% low and 4% (32 cases, and 1 with no value); Young's modulus 14% low and 20% (32 cases); index 7% high and 11% (18 cases); dielectric constant κ 4% high and 24% (8 cases, and 2 with no value); Tauc gap 22% low and 29% (27 cases). Over amorphous materials of all sorts, they were 1% high and 2% for 50 bond lengths, and 1% high and 13% for 53 coordination numbers. Between like materials the Tauc gap did no better than predicting no change. There were too few cases to judge dielectric constant κ. No formation energy or thermal conductivity was compared.", "properties": {"density": {"bar": "met", "least_change_taken_as_resolved": "10%"}, "Young's modulus": {"bar": "missed, with an error in a change of 20%, against a bar of 13% and 44% for predicting no change", "least_change_taken_as_resolved": "22%"}, "refractive index": {"bar": "missed, with an error in a change of 11%, against a bar of 3.5% and 22% for predicting no change", "least_change_taken_as_resolved": "13%"}, "mean bond length": {"bar": "missed, with an error in a change of 2.7% among films, against a bar of 2% and 22% for predicting no change", "least_change_taken_as_resolved": "4%"}, "mean coordination number": {"bar": "missed, with an error in a change of 13% (15% among films), against a bar of 10% and 69% for predicting no change", "least_change_taken_as_resolved": "17%"}}, "failed": {"Tauc gap, between like materials": "an error in a change of 29%, against a bar of 9% and 24% for predicting no change"}}, "atoms_in_the_cell": {"Ge": 14, "Sb": 4, "Te": 80}, "density_g_per_cm3": 5.562, "youngs_modulus_gpa": 21.139, "mean_coordination": 2.469, "mean_bond_length_angstrom": 2.765, "formation_energy_ev_per_atom": 0.089, "bulk_modulus_gpa": 15.362, "shear_modulus_gpa": 8.318, "failures": [], "structure_from_the_learned_potential": {"cubic_cell_side_angstrom": 14.948, "positions_angstrom": {"Ge": [[2.569, 1.97, 7.886], [14.156, 5.806, 13.315], [11.936, 8.151, 11.874], [11.961, 14.068, 12.936], [10.149, 13.903, 9.64], [0.382, 6.608, 9.774], [5.879, 11.046, 12.182], [14.079, 3.49, 0.686], [11.966, 6.186, 5.561], [8.722, 8.618, 12.988], [5.009, 8.172, 6.761], [0.789, 14.613, 12.046], [6.076, 7.434, 0.44], [6.143, 3.116, 6.152]], "Sb": [[2.485, 8.677, 1.674], [2.736, 3.178, 14.304], [4.036, 13.542, 9.518], [10.739, 10.835, 8.037]], "Te": [[2.545, 9.526, 4.442], [13.071, 2.626, 3.915], [0.879, 5.368, 1.277], [10.485, 4.59, 13.865], [5.274, 6.666, 4.442], [4.22, 5.76, 1.042], [12.178, 14.69, 3.5], [14.688, 10.927, 3.847], [5.621, 13.496, 1.526], [10.666, 3.913, 5.278], [6.011, 9.095, 10.417], [10.756, 1.145, 1.188], [13.787, 9.141, 0.351], [2.582, 7.357, 7.742], [12.799, 5.865, 10.9], [0.979, 10.944, 0.699], [8.911, 4.988, 10.853], [6.739, 10.143, 5.165], [8.512, 12.503, 8.203], [3.627, 4.657, 5.354], [11.744, 11.321, 0.567], [6.728, 6.932, 12.906], [11.426, 8.007, 3.792], [11.88, 11.81, 3.335], [7.864, 5.509, 5.158], [7.228, 1.815, 3.651], [13.706, 9.809, 6.237], [9.264, 8.789, 6.538], [2.13, 3.153, 3.17], [2.195, 9.95, 8.736], [1.114, 14.539, 8.091], [1.571, 13.632, 4.118], [8.747, 2.493, 14.403], [14.517, 3.149, 13.077], [1.534, 6.914, 12.306], [3.568, 10.986, 13.447], [8.129, 1.833, 7.812], [9.867, 4.248, 8.19], [14.097, 9.639, 12.102], [4.961, 9.832, 0.926], [5.133, 10.712, 8.318], [9.196, 0.855, 5.392], [14.282, 13.801, 14.077], [8.0, 4.425, 2.549], [3.629, 0.665, 3.881], [8.292, 7.373, 1.781], [11.665, 1.517, 11.908], [14.073, 0.293, 9.969], [9.738, 8.824, 10.598], [12.619, 12.55, 6.721], [11.512, 12.235, 11.137], [10.884, 7.824, 14.274], [6.355, 0.333, 14.519], [14.52, 5.779, 5.435], [2.001, 12.312, 11.183], [11.688, 4.372, 1.448], [11.686, 0.221, 7.919], [4.653, 0.666, 6.508], [3.991, 1.442, 10.128], [13.87, 3.558, 7.77], [6.787, 3.262, 10.605], [11.233, 7.064, 7.918], [2.427, 14.319, 0.878], [4.156, 11.756, 4.54], [14.277, 9.495, 9.214], [5.417, 2.979, 0.34], [14.643, 1.414, 6.065], [14.077, 7.17, 2.91], [6.227, 13.436, 11.259], [0.047, 1.377, 2.02], [8.106, 13.259, 2.865], [10.067, 13.731, 14.821], [7.855, 10.901, 13.899], [8.224, 10.479, 2.806], [6.888, 6.755, 8.095], [5.168, 4.58, 8.641], [0.922, 3.821, 9.749], [3.066, 0.443, 13.286], [3.268, 4.674, 11.922], [9.094, 0.605, 11.38]]}}, "structure_relaxed_by_dft": {"cubic_cell_side_angstrom": 15.178, "positions_angstrom": {"Ge": [[2.165, 1.856, 7.719], [14.369, 5.963, 13.471], [12.04, 8.237, 11.93], [12.217, 14.442, 13.2], [10.284, 13.897, 10.095], [0.2, 6.507, 9.907], [5.901, 11.36, 12.074], [14.37, 3.721, 0.633], [12.434, 6.428, 5.714], [8.805, 8.792, 13.073], [4.991, 7.903, 7.42], [0.867, 15.033, 12.206], [6.381, 7.742, 0.53], [6.211, 3.274, 6.271]], "Sb": [[2.885, 8.651, 1.434], [2.659, 2.898, 14.561], [3.741, 13.795, 9.491], [10.992, 10.933, 8.309]], "Te": [[2.828, 9.307, 4.275], [12.907, 2.934, 3.897], [1.01, 5.601, 0.967], [10.622, 4.668, 14.141], [5.517, 7.15, 4.838], [4.531, 6.195, 1.454], [12.743, 14.782, 3.345], [0.209, 11.165, 3.452], [5.842, 13.809, 2.045], [10.934, 4.286, 5.511], [6.033, 9.193, 10.548], [10.866, 1.139, 1.22], [14.268, 9.283, 0.205], [2.524, 7.228, 8.046], [12.835, 5.871, 11.065], [1.152, 11.426, 0.736], [8.554, 4.601, 11.309], [7.201, 10.164, 4.929], [8.634, 12.388, 8.815], [3.919, 4.906, 5.525], [12.342, 11.36, 0.228], [6.806, 7.095, 13.201], [12.161, 8.569, 4.134], [12.644, 12.104, 2.951], [8.078, 5.75, 5.288], [7.268, 2.104, 3.763], [13.598, 10.18, 5.92], [9.586, 8.873, 6.849], [2.092, 3.223, 3.486], [1.972, 9.948, 8.779], [0.9, 14.56, 7.988], [1.882, 13.769, 4.024], [8.897, 2.647, 14.976], [14.623, 3.255, 13.257], [1.555, 6.795, 12.321], [3.595, 11.288, 13.421], [8.134, 1.612, 8.039], [9.637, 3.917, 8.768], [14.351, 9.568, 12.031], [5.2, 10.123, 0.74], [5.501, 10.412, 8.04], [9.148, 1.034, 5.523], [14.55, 14.48, 14.314], [8.183, 4.698, 2.673], [3.738, 0.905, 3.809], [8.66, 7.595, 1.729], [11.683, 1.541, 12.006], [14.265, 0.167, 9.992], [9.772, 8.787, 10.668], [12.358, 12.874, 6.725], [11.858, 12.406, 11.564], [11.008, 8.176, 14.352], [6.373, 0.366, 15.097], [14.948, 5.946, 5.449], [1.901, 12.572, 11.385], [12.06, 4.822, 1.35], [11.727, 0.071, 8.291], [4.541, 0.939, 6.519], [3.502, 1.369, 10.091], [13.573, 3.746, 8.033], [6.315, 2.974, 11.103], [11.476, 7.194, 8.049], [2.492, 14.162, 1.226], [4.652, 11.392, 4.601], [14.45, 9.71, 9.161], [5.32, 2.84, 0.571], [14.12, 1.728, 6.142], [14.699, 7.228, 2.877], [6.095, 13.783, 11.155], [0.025, 1.714, 2.183], [8.482, 13.462, 2.992], [10.376, 13.972, 15.053], [7.951, 11.2, 13.73], [8.58, 10.718, 2.565], [6.858, 6.462, 8.61], [5.078, 4.306, 8.841], [0.642, 3.824, 9.727], [3.179, 0.304, 13.522], [3.405, 4.614, 12.357], [9.138, 0.506, 11.577]]}}, "run_times": ["melt and quench on a learned NEP in LAMMPS, and an anneal on PET-MAD-S 1.6, 6 runs (97 to 102 atoms): 1,028 to 1,379 s each on 4 vCPUs (AMD EPYC).", "r²SCAN+rVV10 relaxation in VASP, 6 runs (97 to 102 atoms): 1,617 to 3,005 s each on 16 vCPUs (AMD EPYC, Intel Xeon).", "r²SCAN response to a field in VASP, 2 runs (97 to 102 atoms): 5,044 to 7,239 s each on 16 vCPUs (AMD EPYC).", "r²SCAN+rVV10 elastic constants in VASP, 6 runs (97 to 102 atoms): 841 to 2,002 s each on 16 vCPUs (AMD EPYC, Intel Xeon).", "HSE06 levels in VASP, 4 runs (97 to 102 atoms): 176 to 230 s each on 16 vCPUs (AMD EPYC, Intel Xeon).", "r²SCAN optical spectrum in VASP, 4 runs (97 to 102 atoms): 527 to 794 s each on 16 vCPUs (AMD EPYC, Intel Xeon).", "r²SCAN response to a field in VASP, with no result, 2 runs: 9,783 to 21,460 s each on 16 vCPUs (AMD EPYC)."]}